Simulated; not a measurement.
{"formula": "Ta2Pt9Ag", "space_group": "P4/mmm", "property": "electric field gradients and quadrupole couplings", "method": {"name": "r²SCAN", "program": "our DFT code", "known_error": "In our tests on 74 crystals, 83 quadrupole couplings of various elements lay typically 10% from the measured ones, and within 25% four times in five, though small ones can be far off."}, "notes": ["The gradients are for atoms at rest. Vzz is the tensor's principal value of largest size. A coupling is the size of eQVzz/h, for the isotope's tabulated quadrupole moment Q (Stone, IAEA, INDC(NDS)-0833, 2021). A site's number counts its element's sites in the structure's order. The gradients are calculated with harder PAW data than usual, which can change the gradients at elements other than Pt by about a tenth.", "Spin–orbit coupling is left out, which can move the gradients at and beside Ta and Pt. In our tests it moved some heavy elements' by next to nothing, and Bi's in Bi₂Se₃ by over half."], "caution": "Some of these results are doubtful; see the notes after them.", "values": {"sites": {"Ta": {"Vzz_1e21_V_per_m2": -1.36, "asymmetry": 0.0, "isotope": "181Ta", "quadrupole_coupling_size_MHz": 104, "highest_NQR_line_MHz": 22.3}, "Ag": {"Vzz_1e21_V_per_m2": 3.53, "asymmetry": 0.0}}}, "structure": {"cell": {"a": 3.984, "c": 11.829}, "sites": [["Ta", "2g", 0, 0, 0.3252], ["Pt", "1c", 0.5, 0.5, 0], ["Pt", "2e", 0, 0.5, 0.5], ["Pt", "2h", 0.5, 0.5, 0.3374], ["Pt", "4i", 0, 0.5, 0.1742], ["Ag", "1a", 0, 0, 0]], "relaxed_in": "r²SCAN", "starting_structure": "a calculated one from the Alexandria database"}, "ground_state": {"method": "r²SCAN", "program": "our DFT code", "energy_above_hull_meV_per_atom": 0, "magnetic_order": "none"}, "notes_on_the_results": {"notes": ["At Pt1, a coarser mesh of k-points changes the gradient by 23%.", "By Löwdin's projections, Pt2's d orbitals hold 8.96 electrons, and dxy + dx²−y² − (dxz + dyz)/2 − dz² is −0.02, with z along the axis of Vzz; Pt3's d orbitals hold 8.94 electrons, and dxy + dx²−y² − (dxz + dyz)/2 − dz² is −0.05, with z along the axis of Vzz; Pt4's d orbitals hold 8.95 electrons, and dxy + dx²−y² − (dxz + dyz)/2 − dz² is −0.02, with z along the axis of Vzz. These counts move charge from anions to cations, so they compare only between sites with like neighbours, and to about 0.03 electron. A positive imbalance makes Vzz more positive, but uneven p orbitals, which aren't counted, often outweigh it.", "The gradient at Pt1, Pt2, Pt3 and Pt4 is what is left of large parts that cancel. In our repeats of gradients over 0.3 × 10²¹ V/m² that passed our other checks, our DFT code's and VASP's sizes differed by over a quarter at 3 of 36 sites of Pd and 12 of 55 of Pt.", "At Ta and Ag, a coarser mesh of k-points may change the gradient by up to a quarter, or by 0.04 × 10²¹ V/m² where it is small."]}, "run_times": {"this_property": ["Our DFT code, r²SCAN single point with electric field gradients (12 atoms, 1,014 k-points, 800 eV cutoff): 43 s on 16 vCPUs (AMD EPYC).", "Our DFT code, r²SCAN single point with electric field gradients (12 atoms, 486 k-points, 800 eV cutoff): 85 s on 4 vCPUs (AMD EPYC).", "Our DFT code, r²SCAN single point (12 atoms, 486 k-points): 38 s on 4 vCPUs (AMD EPYC).", "Together these used 20 vCPU-minutes."]}}